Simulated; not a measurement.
{"formula": "TaPdPtCu", "space_group": "I-4m2", "property": "electric field gradients and quadrupole couplings", "method": {"name": "r²SCAN", "program": "our DFT code", "known_error": "These runs use's own PAW data, which differ from the ground state's."}, "notes": ["The gradients are for atoms at rest. Vzz is the tensor's principal value of largest size. A coupling is the size of eQVzz/h, for the isotope's tabulated quadrupole moment Q (Stone, IAEA, INDC(NDS)-0833, 2021).", "Spin–orbit coupling is left out, which can move the gradients at and beside Ta and Pt. In our tests it moved some heavy elements' by next to nothing, and Bi's in Bi₂Se₃ by over half.", "We haven't compared a gradient at Pt with measurement, so the known error doesn't cover it."], "caution": "Some of these results are doubtful; see the notes after them.", "values": {"sites": {"Ta": {"Vzz_1e21_V_per_m2": -0.69, "asymmetry": 0.0, "isotope": "181Ta", "quadrupole_coupling_size_MHz": 53.0, "highest_NQR_line_MHz": 11.4}, "Pd": {"Vzz_1e21_V_per_m2": -2.02, "asymmetry": 0.0, "isotope": "105Pd", "quadrupole_coupling_size_MHz": 32.2, "highest_NQR_line_MHz": 9.66}, "Pt": {"Vzz_1e21_V_per_m2": -9.65, "asymmetry": 0.0, "Vzz_axis": "along c"}, "Cu": {"Vzz_1e21_V_per_m2": -0.64, "asymmetry": 0.0, "isotope": "63Cu", "quadrupole_coupling_size_MHz": 3.42, "highest_NQR_line_MHz": 1.71}}}, "structure": {"cell": {"a": 3.899, "c": 7.704}, "sites": [["Ta", "2a", 0, 0, 0], ["Pd", "2c", 0, 0.5, 0.25], ["Pt", "2d", 0, 0.5, 0.75], ["Cu", "2b", 0, 0, 0.5]], "relaxed_in": "r²SCAN", "starting_structure": "a calculated one from the Alexandria database"}, "ground_state": {"method": "r²SCAN", "program": "our DFT code", "energy_above_hull_meV_per_atom": 16, "magnetic_order": "none"}, "notes_on_the_results": {"notes": ["By Löwdin's projections in our DFT code, Pt's d orbitals hold 8.91 electrons, and dxy + dx²−y² − (dxz + dyz)/2 − dz² is +0.04, with z along the axis of Vzz. These counts move charge from anions to cations, so they compare only between sites with like neighbours, and to about 0.03 electron. A positive imbalance makes Vzz more positive, but uneven p orbitals, which aren't counted, often outweigh it.", "The gradient at Pd and Pt is what is left of large parts that cancel. In our repeats of gradients over 0.3 × 10²¹ V/m² that passed our other checks, our DFT code's and VASP's sizes differed by over a quarter at 3 of 36 sites of Pd.", "At Ta, Pd and Cu, a coarser mesh of k-points may change the gradient by up to a quarter, or by 0.04 × 10²¹ V/m² where it is small."]}, "run_times": {"this_property": ["Our DFT code, r²SCAN single point with electric field gradients (4 atoms, 18,000 k-points): 2.3 min on 4 vCPUs (Intel Xeon).", "Our DFT code, r²SCAN single point with electric field gradients on a coarser k-mesh as a check (4 atoms, 6,615 k-points): 95 s on 4 vCPUs (Intel Xeon).", "Our DFT code, r²SCAN single point (4 atoms, 3,456 k-points): 43 s on 4 vCPUs (AMD EPYC).", "Together these used 18 vCPU-minutes."]}}